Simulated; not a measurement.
{"formula": "NiRuRh4", "space_group": "Pmmm", "property": "band gap", "method": {"name": "HSE06, without phonons or spin–orbit coupling", "program": "dft", "known_error": "In our tests HSE06 closed several narrow gaps, of up to 0.3 eV, and an optical one of 0.75 eV. A zero can also be false where the real crystal has a lower symmetry."}, "notes": ["The remaining notes are on the crystal's structure and ground state.", "r²SCAN can give a metal moments that are too large, or that the real one lacks, and can choose the wrong order."], "caution": "The crystal's structure or ground state is in some doubt; see the notes after the results.", "values": {"band_gap_eV": 0.0}, "structure": {"cell": {"a": 2.664, "b": 3.769, "c": 7.936}, "sites": [["Ni", "1a", 0, 0, 0], ["Ru", "1h", 0.5, 0.5, 0.5], ["Rh", "2q", 0, 0, 0.3321], ["Rh", "2t", 0.5, 0.5, 0.1617]], "relaxed_in": "r²SCAN", "starting_structure": "a calculated one from the Alexandria database"}, "ground_state": {"method": "r²SCAN", "program": "dft", "energy_above_hull_meV_per_atom": 52, "band_gap_eV": 0.0, "magnetic_order": "antiferromagnetic", "kind_of_order_is_decided_in_this_method": false}, "notes_on_the_results": {"notes": ["HSE06's result is from a start with a U on the d or f orbitals (but none in the result), which ends 4 meV per atom below the usual start, with no atom moved.", "The remaining notes are on the crystal's structure and ground state.", "The magnetic order is undecided, since the lowest states are too close to rank with confidence."]}, "run_times": {"this_property": ["HSE06 single point with band energies, 2 runs (12 atoms, 100 k-points, bands at 12 k-points, spin-polarised): 93 s to 2.2 min each on 16 vCPUs (AMD EPYC).", "HSE06 single point (12 atoms, 100 k-points, spin-polarised): 2.0 min on 16 vCPUs (Intel Xeon).", "Together these used 91 vCPU-minutes."]}}